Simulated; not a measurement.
{"case": "Pt in place of Ti at the interface of TiSi(101) on Si(001)", "method": "The results below are calculated by density functional theory, and not measured. Each follows the name of its functional. The learned potential PET-MAD relaxed 162 starting structures. From its lowest and undistorted sites, r²SCAN in our DFT code (PAW, 500 eV, Gaussian smearing of 0.1 eV) relaxed 15 to 0.02 eV/Å on a shifted 3×3 k-mesh, and gave the listed sites' values on 6×6. The slab has a dipole correction. Its two ends are held, at the distance that PET-MAD's relaxation or else the clean cell gave, unless r²SCAN's stress across it was over 0.3 GPa and so reset that. HSE06, also in our DFT code, ran on the whole cell at r²SCAN's structures. Its value is its difference from r²SCAN on 4×4, added to r²SCAN's. Taking that on 3×3 instead moves the energies and shifts that are given by up to 0.02 eV. For 4 of HSE06's sites our DFT code warned that a state with a gap or unpaired electrons might lie lower, which wasn't pursued. Band edges are the bulk crystal's in the same functional, placed in the cell by the potential at its atoms. For the lower density, only each region's lowest site, and any undistorted rival of a distorted one, were relaxed again by r²SCAN in a wider cell, with spin where they had it and values on 3×3. The meshes leave a change of under about 0.03 eV between the densities unresolved. A site has spin only where a moment is given. Nothing has spin–orbit coupling.", "check_against_measurements": "This method failed its check against measurements: r²SCAN missed 14 segregation and partition energies at silicides and germanides by 0.46 eV (root mean square), against 0.28 eV for guessing zero, though nearly all of those rest on one study each and about half weren't at equilibrium. Its shifts at the lowest site missed 22 measured changes in the effective barrier, mostly at unknown densities of dopant, by 0.26 eV, against 0.29 eV for guessing no change, and had the right sign for only 11 of the 15 that were 0.1 eV or more. No measurement tested the segregation energy from the semiconductor's interior, which site is lowest, the barriers themselves, or any value in HSE06 or at the lower density.", "numerical_checks": "In 24 cases at contacts, r²SCAN single points in VASP came within 0.08 eV of our DFT code's for one segregation energy each and any shift, and a finer k-mesh moved those by up to 0.04 eV. A longer search found no lower site for that energy but for a form of Se in Si that only a dense sheet can take. A slab thinner by a fifth moved four dopants' energies at one contact by up to 0.07 eV from the semiconductor's interior and 0.13 eV from the metal's.", "limits": "This is one ordered interface at 0 K, with one dopant atom in each cell. It has no steps, dislocations, vacancies, clusters or second phases, which can dominate a real sample, and nothing tests whether so much of the dopant would dissolve.", "interface": "Calculated figures here are r²SCAN's, unless another method is named. TiSi (FeB type, space group Pnma, with a = 6.51, b = 3.63 and c = 4.99 Å before straining) is laid with its (101) face on Si(001), and its [0 1 0] direction along the semiconductor's [1 −1 0]. The semiconductor has r²SCAN's own lattice, and the contact is strained to fit it, by +6.0% along that direction and −6.1% across it. This orientation was picked because it fits a small cell, and needn't be the one in which a real film grows. The Si ends in a plane of 4 Si, with 2 bonds between those atoms. The next plane has 4 Si and 2 Ti, and the one over it 4 Si and 2 Ti. The bonds from the semiconductor to the contact, up to 1.2 times the sum of the covalent radii, are 8 Si–Ti of 2.70 to 2.83 Å and 2 Si–Si of 2.55 Å. The slab has 30 Å of the semiconductor under 13 Å of the contact. The contact's far face is held on the strained crystal's sites, and is bare. Hydrogen closes every bond of the semiconductor's far face. The learned potential PET-MAD searched over where each crystal ends and how the two lie, with single atoms of Ti and Si added or removed, and r²SCAN relaxed 10 of its lowest structures. The lowest of those was taken. Short anneals with that potential then found no lower arrangement of the same atoms. The search may have missed a lower structure, and kept only abrupt ones, so any mixing or further reaction of the two crystals is left out. The structure wasn't compared with a measured one.", "definitions": "The segregation energy is that of the cell with Pt on the lowest site found at the interface, less that with it on the lowest found in one side's interior, both in place of Ti. It is negative where the dopant prefers the interface, which reaches from about 2.7 Å under the boundary to 4.0 Å over it. The boundary is the height at which Si, below, meets TiSi. The energies in sites count from that lowest site at the interface. Every cell is neutral and has one dopant, so in an interior too the dopants form a sheet. Its carriers can pass to the other side, 1 to 2 nm away, so that reference isn't a bulk crystal's at a set Fermi level. The shift is the doped cell's barrier for electrons less the clean cell's, from the electrostatic potential at the deep atoms of each side, so that it includes any band bending in the first 1 to 2 nm. The barrier for holes changes by as much the other way. A barrier lies between the Fermi level and a band edge of bulk Si, and is negative where the Fermi level is in that band. Pt was also tried in place of Si or as an interstitial, with DFT only where the potential put that near the lowest. Sites that replace different atoms are compared at the chemical potentials that the crystals Si and TiSi set.", "warnings": ["Some of these results are doubtful; see the notes after them."], "dopant_density_in_1e14_per_cm2": 1.69, "segregation_energy_eV": {"from the interior of TiSi": {"r2SCAN": -0.12, "HSE06": -0.04}}, "electron_barrier_shift_eV": {"r2SCAN": 0.0, "HSE06": 0.0}, "lowest_site_at_the_interface": {"relaxed_in": "r2SCAN", "place": "the second atomic layer of TiSi", "sort": "in place of Ti", "height_over_the_boundary_A": 2.4, "neighbours": "7 Si at 2.41 to 2.77 Å and 5 Ti at 3.01 to 3.13 Å", "replaces_atom": 103}, "barriers_eV": {"r2SCAN": {"clean": {"for electrons": 0.44, "for holes": 0.34}, "doped": {"for electrons": 0.44, "for holes": 0.34}}, "HSE06": {"clean": {"for electrons": 0.6, "for holes": 0.56}, "doped": {"for electrons": 0.6, "for holes": 0.56}}}, "at_a_lower_density_in_r2SCAN": {"dopant_density_in_1e14_per_cm2": 0.84, "segregation_energy_eV": {"from the interior of TiSi": -0.46}, "electron_barrier_shift_eV": 0.0, "neighbours_at_the_interface": "7 Si at 2.39 to 2.71 Å and 5 Ti at 3.00 to 3.12 Å"}, "over_all_sorts_of_site_in_r2SCAN": {"lowest_sort": {"at the interface": "in place of Si", "inside Si": "in place of Si", "inside TiSi": "in place of Ti"}, "segregation_energy_eV": {"from the interior of Si": -2.1, "from the interior of TiSi": -1.71}, "electron_barrier_shift_eV": 0.16}, "sites": [{"relaxed_in": "r2SCAN", "place": "the interior of Si", "sort": "in place of Si", "height_over_the_boundary_A": -15.6, "neighbours": "4 Si at 2.35 Å", "replaces_atom": 44, "moment_muB": {"r2SCAN": 0.5}, "counts_as_the_interface": false, "energy_eV": {"r2SCAN": 0.51}, "raises_the_upper_ends_levels_against_the_lowers_by_eV": {"r2SCAN": 0.14}}, {"relaxed_in": "r2SCAN", "place": "the first atomic layer of Si", "sort": "in place of Si", "height_over_the_boundary_A": -0.5, "neighbours": "6 Si at 2.40 to 2.55 Å and 1 Ti at 2.80 Å", "replaces_atom": 88, "counts_as_the_interface": true, "energy_eV": {"r2SCAN": -1.6, "HSE06": -1.61}, "electron_barrier_shift_eV": {"r2SCAN": 0.16, "HSE06": 0.17}}, {"relaxed_in": "r2SCAN", "place": "the first atomic layer of TiSi", "sort": "in place of Ti", "height_over_the_boundary_A": 1.0, "neighbours": "8 Si at 2.36 to 3.32 Å and 4 Ti at 2.89 to 3.34 Å", "replaces_atom": 101, "moved_off_that_site_A": 0.6, "counts_as_the_interface": true, "energy_eV": {"r2SCAN": 0.14}, "electron_barrier_shift_eV": {"r2SCAN": 0.06}}, {"relaxed_in": "r2SCAN", "place": "the second atomic layer of TiSi", "sort": "in place of Ti", "height_over_the_boundary_A": 2.4, "neighbours": "7 Si at 2.41 to 2.77 Å and 5 Ti at 3.01 to 3.13 Å", "replaces_atom": 103, "counts_as_the_interface": true, "energy_eV": {"r2SCAN": 0.0, "HSE06": 0.0}, "electron_barrier_shift_eV": {"r2SCAN": 0.0, "HSE06": 0.0}}, {"relaxed_in": "r2SCAN", "place": "the third atomic layer of TiSi", "sort": "in place of Ti", "height_over_the_boundary_A": 3.5, "neighbours": "7 Si at 2.50 to 3.13 Å and 8 Ti at 3.10 to 3.53 Å", "replaces_atom": 102, "counts_as_the_interface": true, "energy_eV": {"r2SCAN": 0.12, "HSE06": 0.09}, "electron_barrier_shift_eV": {"r2SCAN": 0.0, "HSE06": 0.01}}, {"relaxed_in": "r2SCAN", "place": "the third atomic layer of TiSi", "sort": "in place of Ti", "height_over_the_boundary_A": 3.8, "neighbours": "7 Si at 2.41 to 2.89 Å and 7 Ti at 3.10 to 3.32 Å", "replaces_atom": 110, "counts_as_the_interface": true, "energy_eV": {"r2SCAN": 0.24}, "electron_barrier_shift_eV": {"r2SCAN": 0.01}}, {"relaxed_in": "r2SCAN", "place": "the interior of TiSi", "sort": "in place of Ti", "height_over_the_boundary_A": 7.1, "neighbours": "7 Si at 2.48 to 2.70 Å and 8 Ti at 3.13 to 3.54 Å", "replaces_atom": 129, "counts_as_the_interface": false, "energy_eV": {"r2SCAN": 0.25}}, {"relaxed_in": "r2SCAN", "place": "the interior of TiSi", "sort": "in place of Ti", "height_over_the_boundary_A": 8.5, "neighbours": "7 Si at 2.56 to 2.66 Å and 8 Ti at 3.15 to 3.40 Å", "replaces_atom": 130, "counts_as_the_interface": false, "energy_eV": {"r2SCAN": 0.12, "HSE06": 0.04}}], "change_in_an_electrons_potential_energy": {"about": "In r²SCAN, with the dopant on that lowest site: the median over the other atoms in slices of 4 Å, against the deep atoms of Si.", "height_over_the_boundary_A": [-30, -27, -22, -18, -14, -10, -6, -2, 2, 6, 10, 13], "eV": [0.0, 0.0, 0.0, 0.0, 0.0, 0.0, -0.01, -0.01, -0.16, -0.01, -0.01, 0.0]}, "structures": {"about": "Cartesian positions in Å, both relaxed in r²SCAN. The doped one has the lowest site at the interface, and began from PET-MAD's relaxed structure. Atoms count from 1.", "cell": [[7.6993, 0.0, 0.0], [0.0, 7.6993, 0.0], [0.0, 0.0, 58.937]], "boundary_z": 38.38, "held_atoms": [1, 2, 9, 10, 17, 18, 25, 26, 33, 34, 35, 36, 37, 38, 39, 40, 143, 144, 146, 147, 148, 149, 154, 155, 157, 158, 159, 160], "clean": ["Si 3.558 3.859 7.873", "Si 3.905 5.785 9.158", "Si 5.826 1.935 10.518", "Si 5.789 3.859 11.877", "Si 0.015 0.010 13.238", "Si 0.017 1.935 14.599", "Si 1.942 5.784 15.960", "Si 1.942 0.009 17.321", "Si 3.558 0.010 7.871", "Si 3.905 1.934 9.159", "Si 5.826 5.784 10.518", "Si 5.789 0.010 11.878", "Si 0.015 3.859 13.238", "Si 0.017 5.784 14.599", "Si 1.942 1.934 15.960", "Si 1.942 3.859 17.322", "Si 7.407 3.860 7.876", "Si 0.057 5.785 9.161", "Si 1.977 1.935 10.519", "Si 1.940 3.860 11.879", "Si 3.865 0.010 13.239", "Si 3.867 1.935 14.600", "Si 5.792 5.784 15.960", "Si 5.792 0.009 17.321", "Si 7.407 0.011 7.877", "Si 0.057 1.935 9.160", "Si 1.977 5.784 10.519", "Si 1.940 0.010 11.879", "Si 3.865 3.859 13.239", "Si 3.867 5.784 14.600", "Si 5.792 1.934 15.960", "Si 5.792 3.859 17.322", "H 2.086 3.859 7.664", "H 4.129 3.859 6.501", "H 2.086 0.010 7.659", "H 4.132 0.010 6.502", "H 0.270 3.860 6.501", "H 5.933 3.861 7.679", "H 5.932 0.012 7.684", "H 0.266 0.010 6.500", "Si 3.867 3.859 18.683", "Si 3.867 5.784 20.044", "Si 5.792 1.933 21.404", "Si 5.792 3.858 22.764", "Si 0.018 0.009 24.129", "Si 0.018 1.936 25.489", "Si 1.943 5.779 26.847", "Si 1.943 0.006 28.202", "Si 3.868 3.860 29.581", "Si 3.867 0.009 18.682", "Si 3.867 1.933 20.043", "Si 5.792 5.784 21.405", "Si 5.792 0.009 22.767", "Si 0.018 3.857 24.124", "Si 0.018 5.780 25.487", "Si 1.943 1.936 26.850", "Si 1.943 3.859 28.217", "Si 3.868 0.005 29.560", "Si 0.018 3.859 18.683", "Si 0.018 5.784 20.044", "Si 1.942 1.933 21.404", "Si 1.942 3.858 22.764", "Si 3.867 0.009 24.129", "Si 3.867 1.936 25.489", "Si 5.792 5.779 26.847", "Si 5.792 0.006 28.202", "Si 0.018 3.860 29.581", "Si 0.018 0.009 18.682", "Si 0.018 1.933 20.043", "Si 1.942 5.784 21.405", "Si 1.942 0.009 22.767", "Si 3.867 3.857 24.124", "Si 3.867 5.780 25.487", "Si 5.792 1.936 26.850", "Si 5.792 3.859 28.217", "Si 0.018 0.005 29.560", "Si 3.868 5.793 30.936", "Si 5.792 1.918 32.286", "Si 5.792 3.852 33.621", "Si 0.018 0.026 35.060", "Si 0.018 1.956 36.416", "Si 1.943 4.908 37.554", "Si 3.868 1.921 30.927", "Si 5.792 5.797 32.298", "Si 5.792 0.013 33.684", "Si 0.018 3.820 34.972", "Si 0.018 5.747 36.340", "Si 1.943 2.476 37.736", "Si 0.018 5.793 30.936", "Si 1.943 1.918 32.286", "Si 1.943 3.851 33.621", "Si 3.868 0.026 35.060", "Si 3.868 1.956 36.416", "Si 5.793 4.908 37.555", "Si 0.018 1.921 30.927", "Si 1.943 5.797 32.299", "Si 1.943 0.013 33.684", "Si 3.868 3.820 34.972", "Si 3.868 5.747 36.341", "Si 5.792 2.475 37.736", "Ti 0.018 6.099 39.031", "Ti 1.943 6.933 41.613", "Ti 1.943 2.291 40.561", "Si 0.018 0.567 40.462", "Si 1.943 4.845 40.227", "Si 1.943 0.226 38.945", "Si 0.018 3.559 39.370", "Ti 0.018 1.436 42.909", "Ti 1.943 5.262 44.535", "Ti 0.018 4.492 41.888", "Si 0.018 3.557 44.438", "Si 1.943 0.146 44.112", "Si 1.943 3.149 42.990", "Si 0.018 6.550 43.343", "Ti 3.868 6.099 39.031", "Ti 5.792 6.933 41.613", "Ti 5.793 2.291 40.560", "Si 3.868 0.567 40.462", "Si 5.793 4.845 40.227", "Si 5.792 0.225 38.945", "Si 3.868 3.559 39.371", "Ti 3.868 1.436 42.909", "Ti 5.793 5.262 44.535", "Ti 3.867 4.492 41.888", "Si 3.868 3.557 44.438", "Si 5.793 0.146 44.111", "Si 5.793 3.149 42.990", "Si 3.868 6.550 43.343", "Ti 1.943 2.208 45.552", "Ti 0.018 4.408 46.861", "Ti 0.018 7.451 45.845", "Si 1.943 6.110 46.969", "Si 0.018 1.820 47.286", "Ti 5.792 2.208 45.552", "Ti 3.868 4.408 46.861", "Ti 3.868 7.451 45.845", "Si 5.793 6.110 46.969", "Si 3.868 1.820 47.286", "Ti 1.943 5.149 49.510", "Ti 1.943 0.538 48.501", "Si 0.018 6.525 48.433", "Si 1.943 3.115 48.041", "Ti 0.018 7.388 50.852", "Ti 1.943 3.520 52.437", "Ti 0.018 2.761 49.760", "Si 0.018 1.816 52.369", "Si 1.943 6.098 52.033", "Si 1.943 1.393 50.919", "Si 0.018 4.810 51.255", "Ti 5.793 5.149 49.510", "Ti 5.793 0.538 48.501", "Si 3.868 6.525 48.433", "Si 5.793 3.115 48.040", "Ti 3.868 7.388 50.852", "Ti 5.793 3.520 52.437", "Ti 3.868 2.761 49.760", "Si 3.868 1.816 52.369", "Si 5.793 6.098 52.033", "Si 5.793 1.393 50.919", "Si 3.868 4.810 51.255"], "doped": ["Si 3.558 3.859 7.740", "Si 3.905 5.785 9.026", "Si 5.826 1.932 10.388", "Si 5.789 3.857 11.750", "Si 0.015 0.005 13.114", "Si 0.017 1.930 14.477", "Si 1.942 5.777 15.840", "Si 1.942 0.003 17.203", "Si 3.558 0.010 7.739", "Si 3.905 1.934 9.026", "Si 5.826 5.782 10.388", "Si 5.789 0.007 11.751", "Si 0.015 3.855 13.113", "Si 0.017 5.779 14.477", "Si 1.942 1.928 15.840", "Si 1.942 3.852 17.204", "Si 7.407 3.860 7.743", "Si 0.057 5.785 9.028", "Si 1.977 1.933 10.389", "Si 1.940 3.857 11.751", "Si 3.865 0.005 13.114", "Si 3.867 1.930 14.477", "Si 5.792 5.777 15.841", "Si 5.792 0.003 17.204", "Si 7.407 0.011 7.744", "Si 0.057 1.935 9.028", "Si 1.977 5.782 10.389", "Si 1.940 0.007 11.752", "Si 3.865 3.855 13.114", "Si 3.867 5.779 14.477", "Si 5.792 1.928 15.841", "Si 5.792 3.852 17.205", "H 2.086 3.859 7.532", "H 4.129 3.859 6.369", "H 2.086 0.010 7.526", "H 4.132 0.010 6.369", "H 0.270 3.860 6.368", "H 5.933 3.861 7.547", "H 5.932 0.012 7.552", "H 0.266 0.010 6.368", "Si 3.867 3.850 18.568", "Si 3.867 5.776 19.930", "Si 5.792 1.923 21.295", "Si 5.792 3.849 22.655", "Si 0.017 -0.004 24.025", "Si 0.016 1.925 25.383", "Si 1.942 5.765 26.751", "Si 1.942 -0.001 28.099", "Si 3.864 3.837 29.489", "Si 3.867 0.001 18.567", "Si 3.867 1.925 19.932", "Si 5.792 5.775 21.293", "Si 5.792 -0.002 22.660", "Si 0.017 3.848 24.019", "Si 0.017 5.768 25.388", "Si 1.942 1.925 26.742", "Si 1.942 3.839 28.119", "Si 3.863 -0.002 29.462", "Si 0.018 3.850 18.568", "Si 0.018 5.776 19.931", "Si 1.942 1.923 21.296", "Si 1.942 3.849 22.657", "Si 3.868 -0.004 24.025", "Si 3.869 1.925 25.383", "Si 5.792 5.765 26.754", "Si 5.792 -0.003 28.106", "Si 0.021 3.837 29.489", "Si 0.018 0.001 18.567", "Si 0.018 1.925 19.932", "Si 1.942 5.775 21.295", "Si 1.942 -0.002 22.661", "Si 3.868 3.848 24.019", "Si 3.868 5.768 25.388", "Si 5.792 1.924 26.749", "Si 5.792 3.842 28.125", "Si 0.022 -0.002 29.462", "Si 3.858 5.781 30.828", "Si 5.792 1.894 32.215", "Si 5.792 3.864 33.504", "Si 0.007 -0.037 34.987", "Si -0.062 1.943 36.255", "Si 1.942 4.788 37.583", "Si 3.866 1.903 30.849", "Si 5.792 5.786 32.167", "Si 5.792 -0.038 33.595", "Si -0.001 3.834 34.872", "Si 0.012 5.702 36.333", "Si 1.943 2.342 37.394", "Si 0.027 5.781 30.828", "Si 1.943 1.898 32.220", "Si 1.943 3.848 33.542", "Si 3.879 -0.037 34.987", "Si 3.947 1.942 36.256", "Si 5.792 4.902 37.574", "Si 0.019 1.903 30.849", "Si 1.943 5.784 32.205", "Si 1.943 -0.018 33.618", "Si 3.886 3.834 34.873", "Si 3.874 5.702 36.333", "Si 5.793 2.450 37.710", "Ti 0.163 6.124 39.031", "Ti 1.943 7.002 41.579", "Pt 1.943 2.334 40.815", "Si 0.034 0.667 40.401", "Si 1.943 4.813 40.306", "Si 1.943 0.394 38.844", "Si 0.021 3.503 39.380", "Ti 0.006 1.431 42.937", "Ti 1.943 5.279 44.540", "Ti -0.058 4.474 41.893", "Si 0.013 3.564 44.443", "Si 1.943 0.143 44.100", "Si 1.943 3.180 43.067", "Si 0.019 6.550 43.310", "Ti 3.723 6.124 39.030", "Ti 5.792 6.987 41.564", "Ti 5.792 2.330 40.519", "Si 3.852 0.667 40.401", "Si 5.793 4.908 40.131", "Si 5.793 0.216 38.902", "Si 3.865 3.503 39.380", "Ti 3.880 1.431 42.937", "Ti 5.793 5.256 44.515", "Ti 3.943 4.474 41.893", "Si 3.874 3.564 44.443", "Si 5.793 0.130 44.103", "Si 5.793 3.120 42.981", "Si 3.868 6.550 43.310", "Ti 1.943 2.209 45.545", "Ti 0.022 4.412 46.864", "Ti 0.020 7.448 45.830", "Si 1.943 6.116 46.967", "Si 0.019 1.817 47.281", "Ti 5.793 2.202 45.533", "Ti 3.864 4.412 46.864", "Ti 3.866 7.448 45.830", "Si 5.793 6.109 46.960", "Si 3.867 1.817 47.281", "Ti 1.943 5.151 49.506", "Ti 1.943 0.539 48.503", "Si 0.017 6.527 48.430", "Si 1.943 3.116 48.040", "Ti 0.018 7.388 50.852", "Ti 1.943 3.520 52.437", "Ti 0.017 2.759 49.756", "Si 0.018 1.816 52.369", "Si 1.943 6.098 52.034", "Si 1.943 1.393 50.920", "Si 0.018 4.810 51.255", "Ti 5.793 5.149 49.507", "Ti 5.793 0.539 48.496", "Si 3.869 6.527 48.430", "Si 5.793 3.114 48.031", "Ti 3.868 7.388 50.852", "Ti 5.793 3.520 52.437", "Ti 3.870 2.759 49.756", "Si 3.868 1.816 52.369", "Si 5.793 6.098 52.034", "Si 5.793 1.393 50.920", "Si 3.868 4.810 51.255"]}, "notes_on_the_results": {"warnings": ["At the interface r²SCAN puts Pt 1.60 eV lower in place of Si, so the main values aren't those of its lowest site.", "In r²SCAN the segregation energy from TiSi changes by −0.34 eV at the lower density, so the main value isn't a lone dopant's."]}, "run_times": ["r²SCAN relaxation in our DFT code, 21 runs (160 to 320 atoms): 186 to 1,040 s each on 16 vCPUs (AMD EPYC).", "search of the dopant's sites with the learned potential PET-MAD (160 atoms): 338 s on 16 vCPUs (Intel Xeon).", "r²SCAN single point in our DFT code, 24 runs (2 to 320 atoms): 3 to 593 s each on 16 vCPUs (AMD EPYC).", "run in our DFT code that needed a larger machine (160 atoms): 823 s on 32 vCPUs (AMD EPYC).", "r²SCAN single point in our DFT code (160 atoms): 744 s on 60 vCPUs (Intel Xeon).", "HSE06 single point in our DFT code, 10 runs (160 atoms): 255 to 571 s each on 32 vCPUs (AMD EPYC).", "HSE06 single point in our DFT code (2 atoms): 7 s on 16 vCPUs (AMD EPYC).", "HSE06 single point in our DFT code (8 atoms): 61 s on 16 vCPUs (AMD EPYC).", "r²SCAN band edges of a bulk crystal in our DFT code, 2 runs (2 atoms): 5 s each on 16 vCPUs (AMD EPYC).", "HSE06 band edges of a bulk crystal in our DFT code (2 atoms): 7 s on 16 vCPUs (AMD EPYC)."]}